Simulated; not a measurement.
{"formula": "C9H3N3", "space_group": "C2/c", "property": "electric field gradients and quadrupole couplings", "method": {"name": "r²SCAN+rVV10", "program": "dft", "known_error": "In our tests on 74 crystals, 83 quadrupole couplings of various elements lay typically 10% from the measured ones, and within 25% four times in five, though small ones can be far off."}, "notes": ["The gradients are for atoms at rest. Vzz is the tensor's principal value of largest size. A coupling is the size of eQVzz/h, for the isotope's tabulated quadrupole moment Q (Stone, IAEA, INDC(NDS)-0833, 2021). A site's number counts its element's sites in the structure's order.", "Our tests had no ²H, and no ¹⁴N in a molecule. Where water or a CH₃, NH₃ or NH₄ group turns, a measured coupling is an average, and can be far smaller.", "The remaining notes are on the crystal's structure and ground state.", "In a crystal of molecules, the gap in r²SCAN+rVV10 was typically 35 to 45% narrower than by G₀W₀ in our tests."], "structure": {"cell": {"a": 14.027, "b": 8.476, "c": 7.296, "beta": 118.19}, "sites": [["C", "4e", 0, 0.0094, 0.25], ["C", "4e", 0, 0.177, 0.25], ["C", "4e", 0, 0.8673, 0.25], ["C", "8f", 0.0792, 0.4074, 0.3992], ["C", "8f", 0.1663, 0.4913, 0.5593], ["C", "8f", 0.2394, 0.4373, 0.1968], ["H", "4e", 0, 0.7401, 0.25], ["H", "8f", 0.1966, 0.1258, 0.6767], ["N", "4e", 0, 0.4924, 0.25], ["N", "8f", 0.0821, 0.2497, 0.4095]], "relaxed_in": "r²SCAN+rVV10", "starting_structure": "a measured one from the Crystallography Open Database"}, "values": {"sites": {"C1": {"Vzz_1e21_V_per_m2": -2.01, "asymmetry": 0.03}, "C2": {"Vzz_1e21_V_per_m2": 2.89, "asymmetry": 0.18}, "C3": {"Vzz_1e21_V_per_m2": -3.54, "asymmetry": 0.5}, "C4": {"Vzz_1e21_V_per_m2": 2.89, "asymmetry": 0.19}, "C5": {"Vzz_1e21_V_per_m2": -1.92, "asymmetry": 0.07}, "C6": {"Vzz_1e21_V_per_m2": -3.63, "asymmetry": 0.45}, "H1": {"Vzz_1e21_V_per_m2": 2.68, "asymmetry": 0.02, "isotope": "2H", "quadrupole_coupling_size_MHz": 0.185, "highest_NQR_line_MHz": 0.14}, "H2": {"Vzz_1e21_V_per_m2": 2.72, "asymmetry": 0.01, "isotope": "2H", "quadrupole_coupling_size_MHz": 0.188, "highest_NQR_line_MHz": 0.141}, "N1": {"Vzz_1e21_V_per_m2": -8.36, "asymmetry": 0.07, "Vzz_axis": "along b", "isotope": "14N", "quadrupole_coupling_size_MHz": 4.13, "highest_NQR_line_MHz": 3.17}, "N2": {"Vzz_1e21_V_per_m2": -8.64, "asymmetry": 0.09, "Vzz_axis": "at 57° to its shortest bond (to C)", "isotope": "14N", "quadrupole_coupling_size_MHz": 4.27, "highest_NQR_line_MHz": 3.3}}}, "ground_state": {"method": "r²SCAN+rVV10", "program": "dft", "energy_above_hull_meV_per_atom": 699, "magnetic_order": "none"}, "notes_on_the_results": {"notes": ["By Löwdin's projections, N1's p orbital along the axis of Vzz holds 1.59 electrons, and the two across it 1.16 each on average; N2's p orbital along the axis of Vzz holds 1.59 electrons, and the two across it 1.15 each on average. These counts move charge from anions to cations, so they compare only between sites with like neighbours, and to about 0.03 electron. In our tests such counts followed large changes of a gradient, but not always those of about 10%.", "The remaining notes are on the crystal's structure and ground state.", "Its volume ends 6% smaller than in the measured structure from which it began. The calculation leaves out thermal and zero-point expansion."]}, "run_times": {"this_property": ["r²SCAN+rVV10 single point with electric field gradients (30 atoms, 105 k-points): 14 s on 16 vCPUs (Intel Xeon).", "r²SCAN+rVV10 single point (30 atoms, 105 k-points): 17 s on 16 vCPUs (Intel Xeon).", "Together these used 8.3 vCPU-minutes."]}}